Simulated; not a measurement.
{"formula": "YNiCu4", "space_group": "P-6m2", "property": "electric field gradients and quadrupole couplings", "method": {"name": "r²SCAN", "program": "our DFT code", "known_error": "In our tests on 74 crystals, 83 quadrupole couplings of various elements lay typically 10% from the measured ones, and within 25% four times in five, though small ones can be far off."}, "notes": ["The gradients are for atoms at rest. Vzz is the tensor's principal value of largest size. A coupling is the size of eQVzz/h, for the isotope's tabulated quadrupole moment Q (Stone, IAEA, INDC(NDS)-0833, 2021). A site's number counts its element's sites in the structure's order.", "The gradient at Ni is less sure than the known error says. In our repeats of gradients over 0.3 × 10²¹ V/m² that passed our other checks, our DFT code's and VASP's sizes differed by over a quarter at 17 of 48 sites of Ni and 12 of 44 of Ir, against 4% of all others."], "caution": "Some of these results are doubtful; see the notes after them.", "structure": {"cell": {"a": 4.948, "c": 4.016}, "sites": [["Y", "1a", 0, 0, 0], ["Ni", "1c", "1/3", "2/3", 0], ["Cu", "1e", "2/3", "1/3", 0], ["Cu", "3k", 0.4991, 0.5009, 0.5]], "relaxed_in": "r²SCAN", "starting_structure": "a guess, made by putting other elements into another crystal's structure, and relaxing or resizing it with learned potentials"}, "values": {"sites": {"Y": {"Vzz_1e21_V_per_m2": 8.44, "asymmetry": 0.0}, "Ni": {"Vzz_1e21_V_per_m2": -0.3, "asymmetry": 0.0, "isotope": "61Ni", "quadrupole_coupling_size_MHz": 1.18, "highest_NQR_line_MHz": 0.589}, "Cu1": {"Vzz_1e21_V_per_m2": -2.97, "asymmetry": 0.0, "Vzz_axis": "along c", "isotope": "63Cu", "quadrupole_coupling_size_MHz": 15.8, "highest_NQR_line_MHz": 7.89}, "Cu2": {"Vzz_1e21_V_per_m2": 4.81, "asymmetry": 0.59, "Vzz_axis": "at right angles to c", "isotope": "63Cu", "quadrupole_coupling_size_MHz": 25.6, "highest_NQR_line_MHz": 13.5}}}, "ground_state": {"method": "r²SCAN", "program": "our DFT code", "energy_above_hull_meV_per_atom": 0, "magnetic_order": "none"}, "notes_on_the_results": {"notes": ["By Löwdin's projections, Cu1's d orbitals hold 9.74 electrons, and dxy + dx²−y² − (dxz + dyz)/2 − dz² is +0.01, with z along the axis of Vzz; Cu2's d orbitals hold 9.75 electrons, and dxy + dx²−y² − (dxz + dyz)/2 − dz² is −0.02, with z along the axis of Vzz. These counts move charge from anions to cations, so they compare only between sites with like neighbours, and to about 0.03 electron. A positive imbalance makes Vzz more positive, but uneven p orbitals, which aren't counted, often outweigh it.", "At Y and Ni, a coarser mesh of k-points may change the gradient by up to a quarter, or by 0.04 × 10²¹ V/m² where it is small."]}, "run_times": {"this_property": ["Our DFT code, r²SCAN single point with electric field gradients, 2 runs (6 atoms): 46 s (5,780 k-points) and 48 s (2,704 k-points) on 4 vCPUs (AMD EPYC).", "Our DFT code, r²SCAN single point (6 atoms, 1,200 k-points): 28 s on 4 vCPUs (AMD EPYC).", "Together these used 8.1 vCPU-minutes."]}}